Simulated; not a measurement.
{"formula": "Cu15Al4Sn", "space_group": "P4/mmm", "property": "plasma frequency and Fermi velocity", "method": {"name": "r²SCAN", "program": "The DFT code and BoltzTraP2 26.3.1", "known_error": "In our tests on 28 metals, its plasma frequencies missed the measured ones by 13% in the median and were mostly too high, most of all in the magnets Fe and FeSn, at 1.7 and 2.6 times the measured."}, "notes": ["BoltzTraP2 interpolated the bands from 9958 irreducible k-points. The sums over the Fermi surface are at 300 K, without spin–orbit coupling. The plasma frequency is Drude's, unscreened. All electrons are taken to have one mean free path λ, which isn't calculated. Correlations that make electrons heavier are left out.", "The remaining notes are on the crystal's structure and ground state.", "r²SCAN puts grey tin, the reference for Sn, about 0.1 eV per atom too far below white tin, the metal (against the real difference in Mehl et al., arXiv:2010.07168). So a metal's formation energy can be about 0.1 eV too high for each Sn atom, as our fit to measured intermetallics also finds, with a wide scatter. That changes its energy above the hull only where elemental Sn is a competing phase."], "values": {"plasma_frequency_eV": 7.52, "rms_fermi_velocity_1e5_m_per_s": 9.99, "resistivity_times_mean_free_path_1e-16_ohm_m2": 9.01, "lowest_plasma_frequency_eV": 6.75, "highest_plasma_frequency_eV": 7.87, "resistivity_times_mean_free_path_along_best_axis_1e-16_ohm_m2": 8.38, "resistivity_times_mean_free_path_along_worst_axis_1e-16_ohm_m2": 10.6}, "structure": {"cell": {"a": 3.715, "c": 18.053}, "sites": [["Cu", "1a", 0, 0, 0], ["Cu", "2e", 0, 0.5, 0.5], ["Cu", "2g", 0, 0, 0.207], ["Cu", "2g", 0, 0, 0.4025], ["Cu", "4i", 0, 0.5, 0.1092], ["Cu", "4i", 0, 0.5, 0.3052], ["Al", "2h", 0.5, 0.5, 0.2075], ["Al", "2h", 0.5, 0.5, 0.4028], ["Sn", "1c", 0.5, 0.5, 0]], "relaxed_in": "r²SCAN", "starting_structure": "a calculated one from the Alexandria database"}, "ground_state": {"method": "r²SCAN", "program": "dft", "energy_above_hull_meV_per_atom": 31, "magnetic_order": "none"}, "notes_on_the_results": {"notes": ["The plasma frequency is 7.87 eV in the ab plane and 6.75 along c, with a root mean square of 7.52. On their own k-mesh, these sums have 0.27 states per eV and atom at the Fermi level.", "The resistivity times λ is 8.38 × 10⁻¹⁶ Ω m² in the ab plane and 10.6 along c, with a harmonic mean of 9.01."]}, "run_times": {"this_property": ["r²SCAN single point with band energies, 43 runs (20 atoms, 256 k-points): from 20 s (bands at 240 k-points) to 2.0 min (bands at 447 k-points) on 16 vCPUs, summing to 35 min.", "BoltzTraP2, band interpolation and Boltzmann transport, 5 runs (20 atoms, 10 bands): from 12 s (45 irreducible k-points) to 28 s (1,368 irreducible k-points) on 4 vCPUs, summing to 87 s.", "BoltzTraP2, band interpolation and Boltzmann transport, 2 runs (20 atoms, 10 bands): 70 s (3,575 irreducible k-points) and 8.1 min (9,958 irreducible k-points) on 32 vCPUs.", "Together these used 14 vCPU-hours."]}}